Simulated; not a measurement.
{"material": "amorphous Si₈₁P₁₉ oxide", "family": "silicate glasses and oxynitrides", "design": {"base": "Si", "second": "P", "second_percent": 19, "third": null, "third_percent": 0, "fourth": null, "fourth_percent": 0, "nitrogen": 0}, "nominal_atomic_percent": {"O": 67.69, "P": 6.14, "Si": 26.17}, "method": "One cell of this glass, which learned potentials quenched from the melt and DFT then relaxed. One cell's values scatter about the glass's. Springs kept the hot anions from pairing. So fast a quench leaves more disorder than a real glass has, and the composition may really crystallise or unmix. VASP then calculated the cells in r²SCAN+rVV10 at one k-point, without spin. A cell counts as relaxed if no force is over 0.15 eV/Å. A learned potential proposes how the ions follow a strain or a field, and directions in which it slides are pinned. That can leave one cell's modulus a fifth too high. The moduli are Voigt's averages, an upper bound. Neighbours are counted within 1.32 times the cation's usual distance to its three nearest anions, and their means are over the cations. The mean bond length averages each kind of bond's median. The formation energy is from the elements' crystals and molecules, whose runs had their own cutoff and k-meshes, with no correction. The electrons' responses are plain r²SCAN's. The spectrum is of independent electrons on a finer mesh, with the empty bands raised by HSE06's shift. Tauc's line is fitted where α is 30,000 to 200,000 per cm, and no gap is given where it ends well below the cells' lowest transitions. The index is at 633 nm, from ε∞ in a finite field, with that spectrum's dispersion.", "check_against_measurements": {"summary": "Against measurements on dense films and bulk glasses of oxides and oxynitrides, this method's mean error, and its root-mean-square error in a change, were: density 1% low and 5% (45 cases); Young's modulus 18% low and 21% (29 cases); index 1% high and 3% (34 cases); dielectric constant κ 3% low and 37% (76 cases); Tauc gap 13% low and 23% (31 cases, and 1 with no value). Over amorphous materials of all sorts, they were 1% high and 2% for 50 bond lengths, and 1% high and 13% for 53 coordination numbers. No formation energy or thermal conductivity was compared.", "properties": {"density": {"bar": "met", "least_change_taken_as_resolved": "12%"}, "Young's modulus": {"bar": "missed, with an error in a change of 21% (23% among films), against a bar of 11% and 64% for predicting no change", "least_change_taken_as_resolved": "26%"}, "refractive index": {"bar": "missed, with an error in a change of 4.1% among films, against a bar of 3.5% and 19% for predicting no change", "least_change_taken_as_resolved": "7%"}, "dielectric constant κ": {"bar": "missed, with an error in a change of 37% (45% among films), against a bar of 15% and 90% for predicting no change", "least_change_taken_as_resolved": "57%"}, "Tauc gap": {"bar": "missed, with an error in a change of 23%, against a bar of 9% and 39% for predicting no change", "least_change_taken_as_resolved": "26%"}, "mean bond length": {"bar": "missed, with an error in a change of 2.7% among films, against a bar of 2% and 22% for predicting no change", "least_change_taken_as_resolved": "4%"}, "mean coordination number": {"bar": "missed, with an error in a change of 13% (15% among films), against a bar of 10% and 69% for predicting no change", "least_change_taken_as_resolved": "17%"}}}, "atoms_in_the_cell": {"O": 67, "P": 6, "Si": 26}, "density_g_per_cm3": 2.503, "youngs_modulus_gpa": 78.375, "mean_coordination": 4.031, "mean_bond_length_angstrom": 1.612, "formation_energy_ev_per_atom": -2.802, "static_dielectric_constant": 4.386, "refractive_index": 1.519, "tauc_gap_ev": 7.869, "bulk_modulus_gpa": 52.701, "shear_modulus_gpa": 31.296, "electronic_dielectric_constant": 2.282, "hse06_gap_between_levels_at_gamma_ev": 6.417, "failures": [], "structure_from_the_learned_potential": {"cubic_cell_side_angstrom": 10.957, "positions_angstrom": {"O": [[9.428, 4.823, 3.339], [9.945, 5.428, 0.516], [7.332, 5.416, 7.889], [8.79, 7.752, 4.461], [2.18, 10.56, 1.98], [0.406, 7.373, 4.953], [6.725, 6.906, 2.901], [8.97, 3.443, 5.497], [7.598, 7.967, 7.87], [0.281, 6.575, 2.506], [5.072, 6.205, 8.724], [6.869, 1.203, 2.035], [10.925, 0.551, 1.308], [7.662, 9.744, 5.911], [2.615, 9.93, 4.437], [9.036, 9.974, 2.311], [5.377, 9.379, 9.716], [5.241, 2.697, 0.536], [5.066, 10.826, 0.833], [9.066, 7.726, 1.338], [9.365, 0.784, 5.644], [9.645, 9.68, 10.789], [2.212, 2.07, 1.193], [10.11, 2.618, 0.398], [9.764, 2.21, 7.702], [6.038, 3.961, 9.407], [4.407, 5.816, 2.11], [10.328, 9.071, 6.498], [3.084, 4.766, 8.778], [9.485, 10.609, 8.368], [2.532, 6.391, 3.737], [9.212, 1.439, 3.14], [8.971, 3.925, 9.54], [2.902, 3.867, 2.976], [7.453, 0.99, 7.369], [0.451, 7.506, 0.088], [3.342, 6.108, 6.707], [2.924, 3.612, 5.833], [1.019, 0.0, 7.704], [0.928, 4.349, 7.266], [6.997, 0.994, 4.653], [9.428, 6.569, 6.599], [0.61, 4.391, 9.723], [0.484, 2.434, 5.6], [3.52, 10.861, 8.45], [6.29, 5.434, 0.604], [1.623, 0.426, 10.246], [7.411, 3.308, 3.564], [7.292, 9.414, 0.68], [1.888, 6.775, 9.205], [2.052, 1.395, 3.71], [3.595, 8.101, 8.18], [0.781, 4.808, 4.643], [5.293, 4.31, 7.047], [8.294, 1.563, 9.819], [6.382, 7.567, 5.525], [5.27, 7.979, 0.976], [4.38, 1.665, 2.687], [0.276, 10.629, 3.69], [2.103, 2.31, 8.57], [7.531, 5.373, 4.894], [5.459, 9.517, 7.193], [9.515, 6.329, 9.106], [4.631, 5.069, 4.613], [2.427, 8.927, 10.473], [0.394, 8.694, 8.873], [7.676, 3.28, 0.526]], "P": [[8.812, 9.231, 0.93], [8.875, 2.789, 10.621], [5.903, 5.01, 8.284], [1.861, 10.77, 3.531], [1.378, 8.068, 9.927], [8.442, 4.275, 4.259]], "Si": [[10.115, 5.041, 9.922], [4.382, 9.466, 8.429], [6.712, 8.683, 6.674], [3.61, 5.271, 3.363], [6.238, 3.897, 0.092], [7.371, 6.943, 4.389], [4.017, 4.793, 6.083], [3.321, 6.458, 8.336], [2.108, 0.676, 8.724], [9.969, 7.759, 5.619], [5.368, 1.329, 1.466], [1.302, 3.823, 5.793], [9.936, 2.234, 6.087], [5.695, 9.403, 0.315], [5.728, 6.583, 1.65], [7.804, 0.369, 5.899], [0.942, 6.262, 3.937], [7.63, 1.703, 3.342], [1.717, 3.912, 8.636], [2.897, 2.306, 2.64], [8.769, 1.077, 8.337], [10.423, 6.805, 1.167], [10.113, 0.206, 2.618], [10.811, 9.837, 7.848], [8.491, 6.611, 7.899], [1.495, 0.644, 0.849]]}}, "structure_relaxed_by_dft": {"cubic_cell_side_angstrom": 10.966, "positions_angstrom": {"O": [[9.454, 4.839, 3.361], [9.93, 5.433, 0.524], [7.329, 5.425, 7.893], [8.799, 7.759, 4.465], [2.177, 10.567, 1.996], [0.407, 7.367, 4.959], [6.737, 6.911, 2.898], [8.982, 3.451, 5.5], [7.6, 7.98, 7.871], [0.279, 6.59, 2.507], [5.074, 6.201, 8.729], [6.879, 1.217, 2.037], [10.942, 0.551, 1.304], [7.662, 9.758, 5.909], [2.602, 9.944, 4.453], [9.038, 9.997, 2.297], [5.384, 9.395, 9.72], [5.242, 2.698, 0.538], [5.083, 10.834, 0.84], [9.077, 7.751, 1.335], [9.372, 0.788, 5.653], [9.669, 9.698, 10.799], [2.237, 2.06, 1.188], [10.093, 2.612, 0.416], [9.77, 2.21, 7.714], [6.045, 3.967, 9.409], [4.419, 5.819, 2.105], [10.334, 9.071, 6.508], [3.081, 4.77, 8.813], [9.488, 10.61, 8.378], [2.536, 6.405, 3.724], [9.227, 1.447, 3.147], [8.975, 3.92, 9.554], [2.913, 3.87, 2.977], [7.456, 0.989, 7.378], [0.436, 7.488, 0.067], [3.345, 6.096, 6.717], [2.933, 3.597, 5.845], [1.011, 0.002, 7.711], [0.937, 4.356, 7.278], [7.008, 1.009, 4.655], [9.428, 6.57, 6.602], [0.598, 4.395, 9.737], [0.487, 2.437, 5.615], [3.516, 10.864, 8.453], [6.297, 5.441, 0.596], [1.631, 0.411, 10.253], [7.436, 3.324, 3.562], [7.313, 9.421, 0.654], [1.875, 6.785, 9.192], [2.052, 1.396, 3.712], [3.602, 8.102, 8.202], [0.805, 4.812, 4.651], [5.299, 4.307, 7.055], [8.302, 1.562, 9.831], [6.39, 7.566, 5.53], [5.291, 7.988, 0.97], [4.391, 1.666, 2.698], [0.275, 10.642, 3.69], [2.094, 2.313, 8.583], [7.545, 5.377, 4.894], [5.454, 9.522, 7.191], [9.505, 6.332, 9.118], [4.633, 5.076, 4.613], [2.413, 8.912, 10.499], [0.395, 8.705, 8.886], [7.671, 3.279, 0.513]], "P": [[8.825, 9.25, 0.922], [8.873, 2.788, 10.633], [5.906, 5.012, 8.286], [1.857, 10.784, 3.543], [1.368, 8.062, 9.931], [8.461, 4.286, 4.267]], "Si": [[10.111, 5.046, 9.938], [4.386, 9.471, 8.433], [6.713, 8.695, 6.671], [3.615, 5.281, 3.357], [6.233, 3.903, 0.086], [7.377, 6.948, 4.388], [4.024, 4.784, 6.082], [3.319, 6.457, 8.345], [2.105, 0.677, 8.728], [9.981, 7.761, 5.622], [5.377, 1.332, 1.472], [1.312, 3.823, 5.804], [9.945, 2.24, 6.096], [5.708, 9.414, 0.31], [5.739, 6.591, 1.648], [7.808, 0.374, 5.902], [0.945, 6.264, 3.934], [7.644, 1.716, 3.342], [1.714, 3.915, 8.657], [2.905, 2.308, 2.646], [8.775, 1.073, 8.348], [10.425, 6.809, 1.168], [10.124, 0.216, 2.615], [10.816, 9.841, 7.856], [8.489, 6.62, 7.903], [1.506, 0.636, 0.848]]}}, "run_times": ["melt and quench on the learned potential PET-MAD-S 1.6, 6 runs (99 atoms): 4,396 to 11,660 s each on 4 vCPUs (AMD EPYC, Intel Xeon).", "r²SCAN+rVV10 relaxation in VASP, 6 runs (99 atoms): 253 to 893 s each on 16 vCPUs (AMD EPYC, Intel Xeon).", "r²SCAN response to a field in VASP, 4 runs (99 atoms): 623 to 1,872 s each on 16 vCPUs (AMD EPYC, Intel Xeon).", "r²SCAN response to a field in VASP (again, by damped steps, as the Born charges had missed their sum rule), 4 runs (99 atoms): 1,149 to 2,749 s each on 16 vCPUs (AMD EPYC, Intel Xeon).", "r²SCAN+rVV10 force constants in VASP, 4 runs (99 atoms): 405 to 926 s each on 16 vCPUs (AMD EPYC, Intel Xeon).", "r²SCAN+rVV10 elastic constants in VASP, 6 runs (99 atoms): 726 to 920 s each on 16 vCPUs (AMD EPYC, Intel Xeon).", "HSE06 levels in VASP, 4 runs (99 atoms): 120 to 220 s each on 16 vCPUs (AMD EPYC, Intel Xeon).", "r²SCAN optical spectrum in VASP, 4 runs (99 atoms): 397 to 536 s each on 16 vCPUs (AMD EPYC, Intel Xeon)."]}